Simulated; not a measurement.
{"formula": "CuRuO4", "space_group": "P2_1/c", "property": "Mössbauer parameters", "of": {"nucleus": "99Ru"}, "method": {"name": "r²SCAN", "program": "dft", "known_error": "In our tests its isomer shifts missed 11 measured ones by 0.06 mm/s on average, of a range of 1.9."}, "notes": ["The parameters are for atoms at rest. Velocities are for the γ ray of 89.4 keV. They are calculated without the U, on the structure and in the magnetic order that r²SCAN+U gave. The coupling is eQVzz, for the excited level's tabulated quadrupole moment Q of +231 mb (Stone, IAEA, INDC(NDS)-0833, 2021).", "The hyperfine field rests on the calculated magnetic order, leaves out its orbital and dipolar parts, which can be as large, and isn't given as a value. In our tests on two oxides, with parallel spins, it was 0.9 and 2.9 times the measured one.", "The isomer shift is against Ru metal, from the density at the nucleus by a straight line that is fitted to the measured shifts of 11 sites. Four of those are complex ions, which we calculated in salts of our own choice. We haven't compared this nucleus's calculated couplings with measured ones.", "The gradients are those of the magnetic state, whose order, uneven filling of the orbitals or slight distortion can give a site a gradient or an asymmetry that the structure's symmetry forbids.", "The gradient at Ru depends on how its open d shell is filled, which spin–orbit coupling, left out here, can change. In our tests on four salts of Fe with nearly degenerate d orbitals, the splittings were mostly 1.6 to 3 times too large.", "Where the asymmetry is near 1, the signs and Vzz's axis say little.", "The remaining notes are on the crystal's structure and ground state.", "r²SCAN+U can choose the wrong magnetic order, or give one to a crystal that really has none."], "caution": "The crystal's structure or ground state is in some doubt; see the notes after the results.", "values": {"sites": {"Ru": {"isomer_shift_mm_per_s": 0.19, "quadrupole_coupling_mm_per_s": -0.95, "Vzz_1e21_V_per_m2": -12.3, "asymmetry": 0.97, "Vzz_axis": "at 22° to its shortest bond (to O)", "contact_hyperfine_field_T": null}}}, "structure": {"cell": {"a": 5.317, "b": 4.486, "c": 5.532, "beta": 109.03}, "sites": [["Cu", "2a", 0, 0, 0], ["Ru", "2d", 0.5, 0, 0.5], ["O", "4e", 0.1816, 0.1974, 0.3943], ["O", "4e", 0.3503, 0.7171, 0.6776]], "relaxed_in": "r²SCAN+U (U = 3 eV on Cu)", "starting_structure": "a calculated one from the Alexandria database"}, "ground_state": {"method": "r²SCAN+U", "program": "dft", "energy_above_hull_meV_per_atom": 46, "magnetic_order": "ferrimagnetic", "kind_of_order_is_decided_in_this_method": false}, "notes_on_the_results": {"notes": ["At Ru the calculation gives a contact hyperfine field of −18.8 T, counted as positive along the crystal's net spin moment.", "By Löwdin's projections, Ru's d orbitals hold 5.98 electrons, and dxy + dx²−y² − (dxz + dyz)/2 − dz² is +0.02, with z along the axis of Vzz. These counts move charge from anions to cations, so they compare only between sites with like neighbours, and to about 0.03 electron. A positive imbalance makes Vzz more positive, but uneven p orbitals, which aren't counted, often outweigh it.", "The remaining notes are on the crystal's structure and ground state.", "The magnetic order is undecided, since the lowest states are too close to rank with confidence.", "The electrons with a U may settle in several states, and this is the lowest that a search found in this cell.", "The crystal comes out as a metal with its U, which suits insulators: a U favours moments, and an order of charges or orbitals that would open a gap can be missed.", "The ground state leaves out spin–orbit coupling, which is strong on Ru, and can change or remove the moments, and with them the order and any gap."]}, "run_times": {"this_property": ["r²SCAN single point (12 atoms, 72 k-points, spin-polarised): 18 s on 4 vCPUs (AMD EPYC).", "r²SCAN single point, 2 runs (12 atoms, 720 k-points, spin-polarised): 48 to 57 s each on 16 vCPUs (AMD EPYC).", "r²SCAN single point with electric field gradients, 2 runs (12 atoms, spin-polarised): 48 s (720 k-points) and 77 s (1,560 k-points) on 16 vCPUs (AMD EPYC).", "Together these used 63 vCPU-minutes."]}}